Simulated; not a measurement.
{"film": "amorphous InGaZnO₄ (cooled at 3 K/ps)", "defect": "an oxygen vacancy", "method": "Plane-wave PAW DFT in VASP 6.6.1, with the potentials In_d, Ga_d_GW, Zn, O and H, at 450 eV, in a periodic amorphous cell of about 72 metal atoms, made self-consistent at the one k-point (¼, ¼, ¼). Each run begins with a rough one in PBEsol, which in a charged cell gives a BRMIX warning, as it starts from neutral atoms. Every run is a single point at a structure that r²SCAN relaxed in our DFT code, in a cell that a learned potential had quenched. A defect's structure is a minimum from a search about one site. It needn't be the lowest there, nor its charge the stable one. The cell has one defect for about 100 O, and a uniform background cancels any charge. Its O are matched to the perfect film's by the least movement, which also names any vacant site, and a distance from the defect is from the nearest of that site and its H. r²SCAN and LAK are meta-GGAs, and HSE06 is a screened hybrid. A quadrupole coupling, as NMR sees it, is C_Q = eQV_zz/h, where V_zz is the largest principal value in size of the electric field gradient at the nucleus, with the atoms at rest and no spin. η is that tensor's asymmetry, from 0 to 1, and near 1 the sign of C_Q means little. Q is 2.85783 for ²H, −25.58 for ¹⁷O, 772 for ¹¹⁵In, 107 for ⁷¹Ga and 122 for ⁶⁷Zn, in mb (Pyykkö, Mol. Phys. 116, 1328, 2018), the last good to 8%. The cores are frozen, so their polarisation is left out. The atoms described are any H, any hydroxyl's O, the nearest metal to any H on metal and, where electrons are trapped, the nearby metal or pair of metals whose spheres gain most s electrons in r²SCAN. Beside an H, those must also match the metals that hold the electrons in our DFT code. If that leaves no O or no metal, the most changed one is added, which is that within 4 Å whose 1s level the defect moves most, up or down. In, Ga and Zn count as bonded to O within 2.65, 2.35 and 2.5 Å, and to H within 2.45, 2.2 and 2.25, and H to O within 1.3.", "film's_making": "The film is modelled by 8 cubic, periodic and stoichiometric cells of 168 atoms, with no surface and no hydrogen of their own. A learned potential cooled each from a melt, at 3 K/ps from 1,900 to 700 K, at no pressure. r²SCAN relaxed the cells to zero pressure, though a cube keeps a shear stress of about 1 GPa, and aged them: it put a vacancy (neutral, and +2) or a proton at each O, or a hydride beside each metal atom, relaxed, undid that and relaxed again, and kept any form that was over 0.04 eV lower with no O–O or metal–metal bond. A wider search can still find lower ones. A sputtered or ALD film isn't made so, and its structure may differ.", "known_errors": "Against PySCF's r²SCAN with all electrons in 11 small molecules, the gradients at In, Ga and Zn were on average 10 to 12% too small with the usual potentials, and 2 to 4% with semicore ones, which free the next s and p shells. With either they were about 4% too small at O, and 3% too large at H. In four cells of amorphous InGaZnO₄, semicore potentials raised In's by 10%, Ga's by 9% and Zn's by 4%. No value here is corrected for that. In five defects' cells with the usual potentials, a cutoff of 600 eV or four k-points moved an element's in r²SCAN by under 1% on average. No larger cell was tried, and no second code has repeated a film.", "lab_check": "Against seven measured couplings of Zn, Ga and O in crystalline oxides and hydroxides, r²SCAN's median miss was 20%, which misses our bar of 15%, LAK's 20% and HSE06's 18%. r²SCAN's were 20 to 26% too small at three Ga, 43% at the one Zn, and up to 17% too large at three O. With semicore potentials, which we tried afterwards, its median miss was 18%. We found none at In or H, or in a film.", "series": "Quadrupole couplings: oxygen vacancies in amorphous InGaZnO₄ (cooled at 3 K/ps)", "cell": {"name": "cell 7, site 105", "atoms_with_no_defect": "In24 Ga24 Zn24 O96", "side_Å": 12.9, "film's_density_g/cm³": 5.88}, "charge": "+2", "metals_about_the_vacant_site_in_the_perfect_film": "InGaZn", "atoms_within_4_Å_of_the_defect_or_described_below,_by_their_numbers_in_this_cell,_xyz_in_Å": "the vacant site: 0.00 0.00 0.00; Zn 60: 0.51 -1.34 1.63; Ga 41: 1.72 -0.38 -1.75; O 76: -0.07 0.15 2.62; O 107: -2.09 1.60 0.15; In 1: -0.85 1.97 1.67; O 78: 0.93 2.58 0.58; O 155: 0.53 -2.80 0.40; O 130: 1.15 1.19 -2.36; O 91: 2.95 -0.51 -0.52; O 126: -2.19 -1.73 -1.23; O 77: 0.83 -1.71 -2.48; Ga 32: 1.35 2.62 -1.20; In 22: -3.33 0.04 -0.75; O 106: 2.54 -1.44 1.94; Zn 55: 3.33 0.44 1.15; In 2: -0.35 -3.23 -1.51; O 72: -1.61 -2.29 2.49", "about_this_form": ["A wider search in r²SCAN has since found a lower form at this site and charge."], "nuclei": [{"nucleus": "¹⁷O of atom 91", "is": "the most changed O within 4 Å", "neighbours_(and_how_many_O_each_metal_has)": "Ga at 1.74 Å (3 O), Zn at 1.95 Å (4 O), Zn at 2.00 Å (4 O)", "from_the_defect_Å": 3.03, "in_the_perfect_film": "Ga at 1.82 Å (4 O), Zn at 1.90 Å (4 O), Zn at 1.94 Å (4 O)", "moved_from_there_Å": 0.13, "in_the_perfect_film_in_r²SCAN": {"C_Q_MHz": 5.34, "η": 0.49}, "C_Q_MHz": {"r²SCAN": 5.72, "LAK": 5.45, "HSE06": 5.84}, "η": {"r²SCAN": 0.7, "LAK": 0.69, "HSE06": 0.72}}, {"nucleus": "⁷¹Ga of atom 41", "is": "the most changed metal within 4 Å", "neighbours": "O at 1.74, 1.76 and 1.78 Å; nearest metal Ga at 3.07 Å", "from_the_defect_Å": 2.49, "in_the_perfect_film": "O at 1.81, 1.82, 1.84 and 1.84 Å; nearest metal Ga at 2.97 Å", "moved_from_there_Å": 0.66, "in_the_perfect_film_in_r²SCAN": {"C_Q_MHz": -5.6, "η": 0.73}, "C_Q_MHz": {"r²SCAN": 65.8, "LAK": 65.8, "HSE06": 68.4}, "η": {"r²SCAN": 0.21, "LAK": 0.21, "HSE06": 0.22}}], "other_atoms_within_4_Å": {"columns": "the atom (and its neighbours), its distance from the defect in Å, C_Q in MHz in the perfect film in r²SCAN, the same here in r²SCAN, LAK and HSE06, and η here in r²SCAN", "rows": ["Zn 60 (4 O) 2.17 28.5 41.5 42.1 42.2 0.83", "O 76 (In2Zn2) 2.63 1.85 2.67 2.56 2.81 0.18", "O 107 (In3, was In3Ga) 2.63 2.90 4.20 3.88 4.44 0.57", "In 1 (5 O) 2.72 -136 -460 -457 -487 0.30", "O 78 (In2Ga) 2.80 4.34 4.13 3.75 4.41 0.68", "O 155 (InZn3) 2.88 2.49 -2.57 -2.40 -2.72 0.56", "O 130 (Ga2Zn) 2.88 4.77 4.73 4.41 4.89 0.21", "O 126 (In3Ga) 3.05 -2.91 -2.54 -2.35 -2.69 0.33", "O 77 (In2Ga) 3.13 4.73 5.18 4.74 5.43 0.65", "Ga 32 (4 O) 3.18 18.1 18.5 18.6 19.2 0.43", "In 22 (5 O) 3.42 159 -126 -123 -135 0.43", "O 106 (GaZn3) 3.51 1.93 1.52 1.35 1.59 0.65", "Zn 55 (4 O) 3.55 42.4 41.5 42.4 41.8 0.40", "In 2 (6 O) 3.59 190 164 161 174 0.76", "O 72 (GaZn3, was GaZn2) 3.75 4.49 4.38 4.05 4.56 0.52"]}, "run_times": ["r²SCAN ground state, with core levels and field gradients, in VASP, 2 runs (167 to 168 atoms): 665 to 1,044 s each on 16 vCPUs (AMD EPYC, Intel Xeon).", "LAK ground state, with core levels and field gradients, in VASP (167 atoms): 574 s on 16 vCPUs (AMD EPYC).", "HSE06 ground state, with core levels and field gradients, in VASP (167 atoms): 3,725 s on 16 vCPUs (AMD EPYC)."]}